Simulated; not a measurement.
{"property": "formation energy and charge levels of a defect in a 2D semiconductor or insulator", "host": "monolayer ZrSe₂ (1T)", "formula": "ZrSe2", "defect": "an adatom of Sc", "symbol": "Sc_ad", "series": ["Adatoms on monolayer ZrSe₂, with what is put in changing", "Monolayers with Sc as an adatom, with the host changing"], "method": "Plane-wave PAW DFT in our DFT code, on a free-standing monolayer that repeats only in its plane, with no symmetry and no vibrations. r²SCAN+rVV10 made 96 rough relaxations in a cell of 36 sites at one k-point, from different sites, remade bonds, random moves and net spins, and from the lowest neutral shapes among 120 relaxations in a learned potential. The search had no starts from the learned potential PET-MAD. In 3,051 other cases its starts gave a neutral form over 0.1 eV (4% of a typical gap) below the other first starts' in 1.0%, and such a form of another defect in 2.4%. That test covered only neutral states. r²SCAN+rVV10 relaxed the lowest few at each charge in the main cell of 108 sites at Γ, and HSE06, which has no dispersion here, relaxed the lowest few of those, and each charge's shape at the next. r²SCAN+rVV10 also tried HSE06's lowest. rev-vdW-DF2 relaxed only r²SCAN+rVV10's lowest, or failing that HSE06's. Each of these three functionals has its own lattice, which is held. Forces were brought under 0.025 eV/Å. The charges from −2 to +2 were tried. The screened hybrid is a single point on HSE06's structure. It is r²SCAN with a share of exact exchange that follows the sheet's calculated screening, from 7% at short range to 100% at long range. Spin–orbit coupling is only in the values that name it, which are single points with any moment along the normal. Each listed charge's lowest state in the main cell was tested by our DFT code's search for lower electronic states. A charged cell is corrected to a lone defect by our own form of the dielectric-slab correction (after Komsa and others, Phys. Rev. X 4, 031044), with r²SCAN+rVV10's static polarisabilities and the far atoms' potentials.", "lab_check_and_known_error": "This kind missed its lab check for levels, sites and ionisation energies, and passed it for the type of doping. The levels were measured by tunnelling in Mo and W dichalcogenides on substrates, while these sheets are free, and are themselves uncertain by 0.1 to 0.35 eV. With spin–orbit shifts added, HSE06's one-electron levels missed 21 measured depths by 0.30 eV on average (14% of the gap, against a mark of 10%), mostly by being shallower, and ordered 87% of clearly different pairs rightly. Its charge transition levels missed 12 by 0.29 eV (15%), the screened hybrid's by 0.27 (14%), and both ordered only 55% rightly. HSE06 had the measured type of doping in 24 of 26 cases, and the site, shape or spin in 10 of 14, some of them measured on thicker crystals, and two hosts' ionisation energies missed by 3% on average. Before doubtful measurements were set aside those were 25 of 29, 10 of 15 and, for three hosts, 6%. No formation energy was checked against a measurement. In r²SCAN+rVV10, and mostly in Mo and W dichalcogenides, a cell about twice as large moved formation energies and levels by 0.02 eV on average (under 1% of the mean energy or gap), though a shallow carrier's can move by 0.2. In that functional VASP repeated 49 formation energies to 0.02 eV on average (0.7% of their mean size), and 99 levels to under 0.01 eV (0.3% of the gap). In 59 cases from across this kind, a search with three times the starts found an HSE06 state that was over 0.1 eV lower (4% of a typical gap) at 10 of 195 charges, by up to 0.85 eV, though at none in a Mo or W dichalcogenide.", "definitions": "A defect counts as named while its guests stay near their sites and no other atom leaves its own by most of a bond. Other defects of the same atoms, such as swaps, weren't searched in full. Charge transition levels are thermodynamic, between the lowest shapes and spins found at each charge, and include the weakly screened energy of charging a sheet in vacuum. Of the band gaps, only the screened hybrid's and G₀W₀'s have that energy too, so a level just beyond another method's edge (a negative depth) can be inside a free sheet's gap. The screened hybrid's depths can be a few tenths of an eV too large, as its gap is mostly wider than G₀W₀'s and lacks spin–orbit coupling. A substrate or a dielectric would narrow the gap, and make donors and acceptors shallower. A carrier spreads over the cell if its mean weight on the outer half of the atoms is over 60% of that on all. A charge that is only such a carrier isn't counted, and a method that doesn't hold a charge has no value for its levels. A defect that is positive at mid-gap acts as a donor, and one that is negative as an acceptor, while a neutral one may still be a deep trap. There two charges are given where a level lies within 0.1 eV, and a neutral defect's spread carrier counts as given up. The screening length is 2π times the in-plane polarisability. One-electron levels are Kohn–Sham eigenvalues above that method's valence band, aligned by the far atoms with no charge correction. They're among the ten bands on either side of the last filled one, less those that spread over the cell. Without spin or spin–orbit coupling each holds two electrons. HSE06's solid reservoirs have r²SCAN+rVV10's cells, which are scaled to its own minimum unless they hold layers, chains or molecules. In a limit that is rich in one of the host's elements, the monolayer sets the other's, and no further compound is considered. A method in which the monolayer is unstable against its elements has no such limits. Heights count from the bent sheet, and nearest atoms are in Å from the defect's middle, with z along the normal. Moments are Hirshfeld's. A small v is a vacancy.", "notes": ["Sc_ad(+1) has another spin within 0.05 eV in HSE06, so its spin is undecided.", "Sc_ad(-1) has another spin within 0.05 eV in HSE06, so its spin is undecided.", "The charge +3 wasn't tried, and may be stable too.", "In HSE06 the charge -1 is stable over less than 0.15 eV, which is within the method's error.", "In the screened hybrid the charge -2 is stable over less than 0.15 eV, which is within the method's error."], "host_values": {"lattice_constants_Å": {"HSE06": [3.792], "r²SCAN+rVV10": [3.793], "rev-vdW-DF2": [3.777]}, "bonds_in_HSE06_Å": {"Zr–Se": [2.69]}, "band_gap_eV": {"HSE06": 1.21, "screened hybrid": 1.82, "r²SCAN+rVV10": 0.84, "rev-vdW-DF2": 0.46, "r²SCAN+rVV10 with spin–orbit coupling": 0.69, "G₀W₀ from r²SCAN, on HSE06's structure": 1.74}, "valence_band_from_the_vacuum_eV": {"HSE06": -6.18, "screened hybrid": -6.5, "r²SCAN+rVV10": -5.99, "rev-vdW-DF2": -5.76, "r²SCAN+rVV10 with spin–orbit coupling": -5.83}, "static_screening_length_in_r²SCAN+rVV10_Å": 169.1, "carriers_trapped_by_the_perfect_sheet": {"about": "In the same cells and methods, the sheet with no defect was searched for a pair of holes or of electrons that traps itself, from joined atoms and broken bonds, and in HSE06 for a single carrier, from a few distortions. A positive depth means that they are lower trapped than in the band, and a negative one that the state is metastable. No barrier to trapping was calculated, and none of this was checked against a measurement.", "states": [{"carriers": "two holes", "structure_in_HSE06": "Of the host's atoms, these have drawn together: Se–Se from 3.79 to 2.39 Å. Of the host's atoms, these have drawn apart: Se–Zr from 2.69 to 3.69 Å (×2). The sheet bends by 0.3 Å across the cell.", "transition": "(+2/0)", "above_the_valence_band_eV": {"HSE06": -0.48, "screened hybrid": -0.25, "r²SCAN+rVV10": -0.73}}]}, "formation_energy_eV_per_formula_unit": {"HSE06": -4.71, "r²SCAN+rVV10": -4.49, "rev-vdW-DF2": -3.9}}, "formation_energy_when_neutral_eV": {"caution": "Some of these results are doubtful; see the notes after them.", "from hcp Sc": {"HSE06": -0.47, "r²SCAN+rVV10": -0.67, "rev-vdW-DF2": -0.94}, "notes_on_the_results": {"caution": ["The defect overlaps its images, so this value depends on the cell's size. In r²SCAN+rVV10 it moves by +0.38 eV from Γ to the zone's boundary. In rev-vdW-DF2 a carrier spreads over the cell, unlike in HSE06."]}}, "energy_released_as_the_free_neutral_atom_joins_the_sheet_eV": {"HSE06": 4.01, "r²SCAN+rVV10": 4.83, "rev-vdW-DF2": 5.05}, "charge_with_the_Fermi_level_at_mid_gap": {"HSE06": "+2 or +1", "screened hybrid": "+2 or +1", "r²SCAN+rVV10": "+2 or +1", "rev-vdW-DF2": "+1"}, "charges_stable_within_the_gap": {"HSE06": [2, 1, 0, -1], "screened hybrid": [2, 1, 0, -1, -2]}, "charge_transition_levels": [{"transition": "(+2/+1)", "caution": "Some of these results are doubtful; see the notes after them.", "from_the_vacuum_eV": {"HSE06": -5.53, "screened hybrid": -5.56, "r²SCAN+rVV10": -5.62, "rev-vdW-DF2": -5.75, "r²SCAN+rVV10 with spin–orbit coupling": -5.61}, "above_the_valence_band_eV": {"HSE06": 0.65, "screened hybrid": 0.94, "r²SCAN+rVV10": 0.37, "rev-vdW-DF2": 0.01, "r²SCAN+rVV10 with spin–orbit coupling": 0.22}, "below_the_conduction_band_eV": {"HSE06": 0.56, "screened hybrid": 0.89, "r²SCAN+rVV10": 0.47, "rev-vdW-DF2": 0.44, "r²SCAN+rVV10 with spin–orbit coupling": 0.47}, "notes_on_the_results": {"caution": ["In r²SCAN+rVV10, rev-vdW-DF2 and r²SCAN+rVV10 with spin–orbit coupling a carrier spreads over the cell, unlike in HSE06."]}}, {"transition": "(+1/0)", "caution": "Some of these results are doubtful; see the notes after them.", "from_the_vacuum_eV": {"HSE06": -5.31, "screened hybrid": -5.34, "r²SCAN+rVV10": -5.39, "rev-vdW-DF2": -5.5, "r²SCAN+rVV10 with spin–orbit coupling": -5.38}, "above_the_valence_band_eV": {"HSE06": 0.87, "screened hybrid": 1.16, "r²SCAN+rVV10": 0.6, "rev-vdW-DF2": 0.26, "r²SCAN+rVV10 with spin–orbit coupling": 0.45}, "below_the_conduction_band_eV": {"HSE06": 0.34, "screened hybrid": 0.67, "r²SCAN+rVV10": 0.24, "rev-vdW-DF2": 0.2, "r²SCAN+rVV10 with spin–orbit coupling": 0.24}, "notes_on_the_results": {"caution": ["In r²SCAN+rVV10, rev-vdW-DF2 and r²SCAN+rVV10 with spin–orbit coupling a carrier spreads over the cell, unlike in HSE06."]}}, {"transition": "(0/-1)", "from_the_vacuum_eV": {"HSE06": -4.98, "screened hybrid": -5.0, "r²SCAN+rVV10": -5.06, "r²SCAN+rVV10 with spin–orbit coupling": -5.06}, "above_the_valence_band_eV": {"HSE06": 1.2, "screened hybrid": 1.49, "r²SCAN+rVV10": 0.93, "r²SCAN+rVV10 with spin–orbit coupling": 0.77}, "below_the_conduction_band_eV": {"HSE06": 0.0, "screened hybrid": 0.33, "r²SCAN+rVV10": -0.08, "r²SCAN+rVV10 with spin–orbit coupling": -0.08}}, {"transition": "(-1/-2)", "from_the_vacuum_eV": {"HSE06": -4.71, "screened hybrid": -4.72, "r²SCAN+rVV10": -4.79, "r²SCAN+rVV10 with spin–orbit coupling": -4.78}, "above_the_valence_band_eV": {"HSE06": 1.47, "screened hybrid": 1.77, "r²SCAN+rVV10": 1.2, "r²SCAN+rVV10 with spin–orbit coupling": 1.05}, "below_the_conduction_band_eV": {"HSE06": -0.27, "screened hybrid": 0.05, "r²SCAN+rVV10": -0.36, "r²SCAN+rVV10 with spin–orbit coupling": -0.36}}], "agreement_of_the_methods": "HSE06, r²SCAN+rVV10 and rev-vdW-DF2 agree on the sign of the formation energy from the elements, and span 0.47 eV, or 50% of the largest. HSE06, screened hybrid, r²SCAN+rVV10 and rev-vdW-DF2 agree on its charge at mid-gap, though a level lies close to there. From the vacuum, the 4 functionals' (+2/+1) levels span 0.22 eV, or 18% of HSE06's gap. From the vacuum, the 4 functionals' (+1/0) levels span 0.19 eV, or 16% of HSE06's gap. From the vacuum, the 3 functionals' (0/-1) levels span 0.08 eV, or 7% of HSE06's gap. From the vacuum, the 3 functionals' (-1/-2) levels span 0.08 eV, or 7% of HSE06's gap.", "states": [{"charge": 2, "method": "HSE06", "net_spin_μB": 1, "structure": "One Sc lies 1.14 Å beyond the sheet's outer plane of atoms, in line with a site of Se on the sheet's far side along the normal, with 3 Se at 2.48 Å and 3 Zr at 3.48 and 3.67 (×2) Å.", "largest_moments_μB": ["Zr 0.24", "Sc 0.22", "Zr 0.07", "Zr 0.07"], "Bader_charges_e": ["Sc +1.71"], "one_electron_levels_in_the_gap_eV": {"HSE06": ["0.74: up, filled, 46% on Zr, 37% on Se, 18% on Sc"], "r²SCAN+rVV10 with spin–orbit coupling": []}, "charge_correction_eV": 2.0, "nearest_atoms": ["Sc 0.00 0.00 2.67", "Se 1.98 1.04 1.59", "Se -1.98 1.04 1.59", "Se 0.00 -2.23 1.58", "Zr 0.00 2.18 -0.04", "Zr 1.99 -1.20 -0.18", "Zr -1.99 -1.20 -0.18"], "next_states_found": [{"higher_by_eV": {"HSE06": 0.03}, "net_spin_μB": 1, "structure": "One Sc lies 1.15 Å beyond the sheet's outer plane of atoms, in line with a site of Se on the sheet's far side along the normal, with 3 Se at 2.46 Å and 3 Zr at 3.61 and 3.67 (×2) Å."}, {"higher_by_eV": {"HSE06": 0.07}, "net_spin_μB": 1, "structure": "One Sc lies 1.30 Å beyond the sheet's outer plane of atoms, in line with a site of Zr along the normal, with 3 Se at 2.55 Å and 1 Zr at 2.99 Å."}]}, {"charge": 1, "method": "HSE06", "net_spin_μB": 2, "structure": "One Sc lies 1.08 Å beyond the sheet's outer plane of atoms, in line with a site of Se on the sheet's far side along the normal, with 3 Se at 2.49 Å and 3 Zr at 3.45 (×2) and 3.64 Å.", "largest_moments_μB": ["Sc 0.38", "Zr 0.28", "Zr 0.28", "Zr 0.18", "Se 0.06", "Zr 0.06", "Zr 0.06"], "Bader_charges_e": ["Sc +1.65"], "one_electron_levels_in_the_gap_eV": {"HSE06": ["0.66: up, filled, 46% on Zr, 36% on Se, 18% on Sc", "0.70: up, filled, 50% on Zr, 36% on Se, 14% on Sc"], "r²SCAN+rVV10 with spin–orbit coupling": []}, "charge_correction_eV": 0.59, "nearest_atoms": ["Sc 0.00 0.00 2.65", "Se 1.98 1.14 1.66", "Se -2.01 1.06 1.63", "Se -0.08 -2.27 1.63", "Zr -0.03 2.20 0.00", "Zr 1.89 -1.12 0.00", "Zr -2.02 -1.17 -0.15", "Se -0.02 -0.01 -1.52"], "next_states_found": [{"higher_by_eV": {"HSE06": 0.04}, "net_spin_μB": 0, "structure": "One Sc lies 1.09 Å beyond the sheet's outer plane of atoms, in line with a site of Se on the sheet's far side along the normal, with 3 Se at 2.48 Å and 3 Zr at 3.47 (×2) and 3.64 Å. Its moments are opposed (a broken-symmetry state), so this isn't a true gap between multiplets."}, {"higher_by_eV": {"HSE06": 0.16}, "net_spin_μB": 2, "structure": "One Sc lies 1.27 Å beyond the sheet's outer plane of atoms, in line with a site of Zr along the normal, with 3 Se at 2.54 Å and 1 Zr at 2.98 Å."}]}, {"charge": 0, "method": "HSE06", "net_spin_μB": 3, "structure": "One Sc lies 1.04 Å beyond the sheet's outer plane of atoms, in line with a site of Se on the sheet's far side along the normal, with 3 Se at 2.49 Å and 3 Zr at 3.42 Å.", "largest_moments_μB": ["Sc 0.51", "Zr 0.32", "Zr 0.32", "Zr 0.32", "Zr 0.16", "Zr 0.16", "Zr 0.16"], "Bader_charges_e": ["Sc +1.60"], "one_electron_levels_in_the_gap_eV": {"HSE06": ["0.57: up, filled, 46% on Zr, 37% on Se, 17% on Sc", "0.65 (×2): up, filled, 51% on Zr, 36% on Se, 13% on Sc"], "r²SCAN+rVV10 with spin–orbit coupling": ["0.48: filled", "0.51 (×2): filled"]}, "nearest_atoms": ["Sc 0.00 0.00 2.64", "Se 2.00 1.15 1.69", "Se 0.00 -2.31 1.69", "Se -2.00 1.15 1.69", "Zr 0.00 2.21 0.03", "Zr -1.91 -1.10 0.03", "Zr 1.92 -1.10 0.03", "Se 0.00 0.00 -1.49"], "next_states_found": [{"higher_by_eV": {"HSE06": 0.27}, "net_spin_μB": 3, "structure": "One Sc lies 1.24 Å beyond the sheet's outer plane of atoms, in line with a site of Zr along the normal, with 3 Se at 2.53 Å and 1 Zr at 2.96 Å."}]}, {"charge": -1, "method": "HSE06", "net_spin_μB": 2, "structure": "One Sc lies 1.00 Å beyond the sheet's outer plane of atoms, in line with a site of Se on the sheet's far side along the normal, with 3 Se at 2.50 Å and 3 Zr at 3.32 Å.", "largest_moments_μB": ["Sc 0.31", "Zr 0.24", "Zr 0.24", "Zr 0.24", "Zr 0.12", "Zr 0.12", "Zr 0.12"], "Bader_charges_e": ["Sc +1.53"], "one_electron_levels_in_the_gap_eV": {"HSE06": ["0.54: up, filled, 49% on Zr, 36% on Se, 15% on Sc", "0.65 (×2): up, filled, 52% on Zr, 34% on Se, 13% on Sc", "0.75: down, filled, 49% on Zr, 35% on Se, 16% on Sc"], "r²SCAN+rVV10 with spin–orbit coupling": ["0.44: filled", "0.48 (×2): filled", "0.57: filled"]}, "charge_correction_eV": 0.25, "nearest_atoms": ["Sc 0.00 0.00 2.60", "Se 2.02 1.17 1.71", "Se 0.00 -2.34 1.71", "Se -2.02 1.17 1.71", "Zr 1.83 -1.06 0.04", "Zr 0.00 2.12 0.04", "Zr -1.83 -1.06 0.04"], "next_states_found": [{"higher_by_eV": {"HSE06": 0.03}, "net_spin_μB": 0, "structure": "One Sc lies 1.02 Å beyond the sheet's outer plane of atoms, in line with a site of Se on the sheet's far side along the normal, with 3 Se at 2.49 Å and 3 Zr at 3.32 and 3.40 (×2) Å. Its moments are opposed (a broken-symmetry state), so this isn't a true gap between multiplets."}]}, {"charge": -2, "method": "HSE06", "net_spin_μB": 1, "structure": "One Sc lies 1.00 Å beyond the sheet's outer plane of atoms, in line with a site of Se on the sheet's far side along the normal, with 3 Se at 2.49 Å and 3 Zr at 3.29 (×2) and 3.34 Å.", "largest_moments_μB": ["Zr 0.27", "Sc 0.15", "Zr 0.08", "Zr 0.08", "Zr 0.05", "Zr 0.05"], "Bader_charges_e": ["Sc +1.50"], "one_electron_levels_in_the_gap_eV": {"HSE06": ["0.56: up, filled, 51% on Zr, 35% on Se, 14% on Sc", "0.71: up, filled, 54% on Zr, 34% on Se, 13% on Sc", "0.79: up, filled, 55% on Zr, 33% on Se, 12% on Sc", "0.69: down, filled, 51% on Zr, 34% on Se, 15% on Sc", "0.86: down, filled, 56% on Zr, 33% on Se, 10% on Sc", "1.16: down, empty, 60% on Zr, 35% on Se"], "r²SCAN+rVV10 with spin–orbit coupling": ["0.41: filled", "0.49 (×2): filled", "0.51: filled", "0.56: filled"]}, "charge_correction_eV": 1.32, "nearest_atoms": ["Sc 0.00 0.00 2.61", "Se -2.01 1.16 1.70", "Se 2.04 1.14 1.73", "Se 0.03 -2.34 1.74", "Zr 0.03 2.10 0.07", "Zr -1.80 -1.07 0.06", "Zr 1.85 -1.07 0.04"]}], "lowest_neutral_shapes_of_the_search": [{"method": "r²SCAN+rVV10, roughly, in the small cell", "above_the_lowest_eV": 0.0, "net_spin_μB": 3, "structure": "One Sc lies 1.04 Å beyond the sheet's outer plane of atoms, in line with a site of Se on the sheet's far side along the normal, with 3 Se at 2.51 Å and 3 Zr at 3.40 and 3.43 (×2) Å."}, {"method": "r²SCAN+rVV10, roughly, in the small cell", "above_the_lowest_eV": 0.36, "net_spin_μB": 1, "structure": "One Sc lies 1.25 Å beyond the sheet's outer plane of atoms, in line with a site of Zr along the normal, with 3 Se at 2.54 Å and 1 Zr at 2.95 Å."}], "run_times": ["r²SCAN+rVV10 single point in our DFT code (36 atoms): 15 s on 4 vCPUs (AMD EPYC).", "r²SCAN+rVV10 rough relaxations of the search, up to eight in turn, in our DFT code, 18 runs (37 atoms): 85 to 6,229 s each on 4 vCPUs (AMD EPYC 9755, AMD EPYC 9845).", "relaxations with a learned potential, and not DFT (37 atoms): 3 s on one shared H100.", "r²SCAN+rVV10 single point in our DFT code, 7 runs (108 to 109 atoms): 42 to 319 s each on 16 vCPUs (AMD EPYC, AMD EPYC 9755).", "r²SCAN+rVV10 relaxation in our DFT code, 15 runs (109 atoms): 275 to 748 s each on 16 vCPUs (AMD EPYC 9755).", "HSE06 single point in our DFT code (108 atoms): 16 s on one H200.", "HSE06 relaxation in our DFT code, 16 runs (109 atoms): 18 to 42 s each on one H100.", "HSE06 search for a lower electronic state in our DFT code, 6 runs (109 atoms): 38 to 56 s each on one H100.", "r²SCAN+rVV10 search for a lower electronic state in our DFT code, 7 runs (109 atoms): 527 to 2,689 s each on 16 vCPUs (AMD EPYC 9755).", "screened hybrid single point in our DFT code (108 atoms): 32 s on one H200.", "screened hybrid single point with a search for a lower electronic state in our DFT code, 5 runs (109 atoms): 121 to 168 s each on one H100.", "rev-vdW-DF2 single point in our DFT code (108 atoms): 57 s on 16 vCPUs (AMD EPYC).", "rev-vdW-DF2 relaxation with a search for a lower electronic state in our DFT code, 5 runs (109 atoms): 454 to 605 s each on 16 vCPUs (AMD EPYC 9755).", "r²SCAN+rVV10 spin–orbit single point in our DFT code (108 atoms): 15 s on one H200.", "r²SCAN+rVV10 spin–orbit single point with a search for a lower electronic state in our DFT code, 5 runs (109 atoms): 42 to 49 s each on one H100."]}